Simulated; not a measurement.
{"formula": "RbV2O4(IO3)3", "space_group": "Ima2", "property": "relaxed structure and formation energy", "method": {"name": "r²SCAN", "program": "dft", "known_error": "On oxides and halides in our tests, it missed measured formation enthalpies by 0.07 eV per atom and volumes by 1% on average. Its competing phases and elements may have used any of our builds. Put on one zero, their energies agreed within 0.13 meV per atom in nine of ten, but about one magnetic run in fifty ended in another state."}, "notes": ["A learned potential took the relaxation's first steps, and DFT finished it. No distortion of lower symmetry was looked for, except any that an order of spins or orbitals brings, so the crystal may be unstable against one.", "The values with spin–orbit coupling rest on a further run, with no atom moved. All the others leave it out.", "The hull is built from a list of measured and predicted phases of these elements, in the same method. Most of those were relaxed by a learned potential and then loosely by DFT, which in a few left the potential's cell as it was.", "In our tests the cohesive energies of 22 transition metals missed by 0.4 eV per atom on average, and a compound carries its elements' errors in proportion.", "A label such as I1 counts that element's sites, in the structure's order.", "The formation energy is relative to bcc Rb, bcc V, solid I₂ and O₂ molecules.", "Our list of phases has no other structure of this formula, so none was compared.", "The gap in r²SCAN is typically 20 to 30% too narrow, by our tests."], "structure": {"cell": {"a": 13.841, "b": 10.376, "c": 8.094}, "sites": [["Rb", "4b", 0.25, 0.1095, 0.0011], ["V", "8c", 0.129, 0.0168, 0.4815], ["I", "4b", 0.25, 0.726, 0.2239], ["I", "8c", 0.0099, 0.2453, 0.2513], ["O", "4a", 0, 0, 0.5231], ["O", "4b", 0.25, 0.5168, 0.9013], ["O", "4b", 0.25, 0.6618, 0.4291], ["O", "8c", 0.0316, 0.1618, 0.9339], ["O", "8c", 0.0975, 0.6525, 0.8088], ["O", "8c", 0.1028, 0.1165, 0.2825], ["O", "8c", 0.1494, 0.6234, 0.1452], ["O", "8c", 0.1527, 0.134, 0.6054]], "relaxed_in": "r²SCAN", "before_relaxation": {"source": "a measured one from the Crystallography Open Database", "space_group": "Ima2", "cell": {"a": 14.121, "b": 10.239, "c": 8.03}, "sites": [["Rb", "4b", 0.25, 0.1125, 0], ["V", "8c", 0.1287, 0.0155, 0.4771], ["I", "4b", 0.25, 0.7233, 0.2253], ["I", "8c", 0.008, 0.2446, 0.2513], ["O", "4a", 0, 0, 0.5299], ["O", "4b", 0.25, 0.5149, 0.8933], ["O", "4b", 0.25, 0.659, 0.434], ["O", "8c", 0.0319, 0.16, 0.931], ["O", "8c", 0.097, 0.6524, 0.8146], ["O", "8c", 0.0982, 0.115, 0.2793], ["O", "8c", 0.1508, 0.6243, 0.1463], ["O", "8c", 0.1527, 0.1349, 0.6021]]}}, "values": {"formation_energy_eV_per_atom": -1.269, "energy_above_hull_meV_per_atom": 1, "cohesive_energy_eV_per_atom": 3.94, "band_gap_eV": 1.79, "gap_is_direct": true, "least_direct_gap_eV": 1.79, "density_g_per_cm3": 4.43, "volume_Å3_per_atom": 15.29, "magnetic_order": "none", "formation_energy_with_spin_orbit_eV_per_atom": -1.259, "band_gap_with_spin_orbit_eV": 1.78, "least_direct_gap_with_spin_orbit_eV": 1.78, "dimensions_of_bonding": 3, "is_polar": true, "nearest_neighbours_Å": {"V–O": 1.61, "I–O": 1.79, "Rb–O": 2.87}, "neighbours": {"Rb": "10 O at 2.87 to 3.49 Å [4 more O at 3.92 to 4.01 Å]", "V": "6 O (1 at 1.61, 4 at 1.83 to 1.99 and 1 at 2.29 Å) [VO₆ octahedron, uneven bonds, angles 79 to 100°]", "I1 and I2": "3 O at 1.79 to 1.87 Å [IO₃ trigonal pyramid]", "O1": "2 V at 1.83 Å (159° apart)", "O2": "2 V at 1.83 Å (133° apart)", "O3 and O4": "1 I at 1.79 Å and 1 Rb at 2.87 to 3.12 Å", "O5": "1 I at 1.83 Å and 1 V at 2.29 Å (I–O–V 136°)", "O6": "1 I at 1.87 Å, 1 V at 1.95 Å (I–O–V 128°) and 1 Rb at 3.06 Å", "O7": "1 I at 1.86 Å and 1 V at 1.99 Å (I–O–V 139°)", "O8": "1 V at 1.61 Å and 2 Rb at 3.10 and 3.48 Å"}, "shortest_distances_of_other_pairs_Å": {"V–V": 3.35}, "lowest_mixture_of_other_formulas": [{"formula": "RbVO2(IO3)2", "space_group": "P-1", "share_of_atoms": 0.632, "formation_energy_eV_per_atom": -1.223, "structure_is_from": "the Materials Project"}, {"formula": "I2O5", "space_group": "P2_1/c", "share_of_atoms": 0.184, "formation_energy_eV_per_atom": -0.221, "structure_is_from": "the Materials Project"}, {"formula": "V2O5", "space_group": "P4/n", "share_of_atoms": 0.184, "formation_energy_eV_per_atom": -2.478, "structure_is_from": "our own calculations"}], "energy_above_that_mixture_meV_per_atom": 1}, "measured": ["Measured at 193 K: a = 14.121 Å, b = 10.239 Å and c = 8.030 Å (Chemistry of Materials, 2002; COD 4000172). The relaxed volume is 0.1% larger. In the measured cell, the relaxed fractional coordinates put every atom within 0.07 Å of its measured place."], "notes_on_the_results": {"notes": ["Through its 6 O, V shares corners with 2 V (V–O–V 133 to 159°) and 3 I. Through its 3 O, each I shares corners with 2 V. That count leaves out Rb.", "The V₂O₅ in the mixture lies 12 meV per atom below a measured form, which is in space group Pmmn (COD 2020756).", "The relaxed crystal is itself among the listed phases, one from the Materials Project, and the Materials Project or the COD lists a sample in its space group.", "No moments survive from a start with parallel spins.", "The band gap is direct, at the zone-boundary point k = (1, 0, 0). Here k is in the reciprocal axes of the conventional cell."]}, "run_times": {"relaxation_and_ground_state": ["The learned potential PET-OMat, first guess at the structure, which DFT may not use (38 atoms): 16 s on 4 vCPUs (Intel Xeon).", "r²SCAN single point, 2 runs (38 atoms): 23 s (3×3×3 k-mesh, spin-polarised) and 26 s (72 k-points) on 16 vCPUs (AMD EPYC).", "r²SCAN single point (38 atoms, 16 k-points): 25 s on 4 vCPUs (AMD EPYC).", "r²SCAN relaxation (38 atoms, 3×3×3 k-mesh, 7 steps): 29 s on 16 vCPUs (AMD EPYC).", "r²SCAN single point with band energies, 3 runs (38 atoms, 3×3×3 k-mesh): from 14 s (bands at 4 k-points) to 28 s (bands at 35 k-points) on 16 vCPUs (AMD EPYC), summing to 67 s.", "r²SCAN+SOC single point with band energies (38 atoms, 16 k-points, bands at 9 k-points): 44 s on 16 vCPUs (AMD EPYC).", "Together these used 53 vCPU-minutes."]}}